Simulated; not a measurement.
{"formula": "Rb4ScNp3S8", "space_group": "R-3m", "property": "relaxed structure and formation energy", "method": {"name": "r²SCAN+rVV10", "program": "dft", "known_error": "On compounds of Pa to Cm in our tests, with or without rVV10, it missed over 50 measured formation enthalpies by 0.07 to 0.08 eV per atom and 147 volumes by 2.2% on average."}, "notes": ["A learned potential took the relaxation's first steps, and DFT finished it. No distortion of lower symmetry was looked for, except any that an order of spins or orbitals brings, so the crystal may be unstable against one.", "The values with spin–orbit coupling rest on a further run, with no atom moved and the spins started along c. All the others leave it out. With Pa to Cm we haven't tested the coupling's effect on the formation energy against measurement, and it can differ much between functionals and between programs.", "The hull is built from a list of measured and predicted phases of these elements, in the same method. Most of those were relaxed by a learned potential and then loosely by DFT, which in a few left the potential's cell as it was.", "In our tests the cohesive energies of 22 transition metals missed by 0.4 eV per atom on average, and a compound carries its elements' errors in proportion.", "In our tests the cohesive energies of Th to Cm missed by up to 1 eV per atom.", "A label such as Rb1 counts that element's sites, in the structure's order.", "The formation energy is relative to bcc Rb, hcp Sc (ferromagnetic in r²SCAN+rVV10, unlike the real metal; the moments lower that metal by about 40 meV per Sc atom), α-Np and orthorhombic S₈.", "Our list of phases has no other structure of this formula, so none was compared.", "A partly filled 5f shell has several states in r²SCAN, and a calculation can end in one that is up to 0.1 eV per atom above the lowest, with another gap and another ranking of the magnetic orders.", "The moments on neptunium are the spins alone, without the orbital moment, which opposes the spin and is usually as large or larger. The real moments on neptunium, and their order, may be quite different, or they may vanish.", "Neptunium has no stable isotope, so this crystal is radioactive.", "Its two gaps alone don't show whether spin–orbit coupling has inverted the bands.", "With spin–orbit coupling a gap in r²SCAN+rVV10 is usually too narrow, unless the bands are inverted, so it needn't be nearer the real one than the gap without.", "r²SCAN+rVV10 can choose the wrong magnetic order, or give one to a crystal that really has none."], "caution": "Some of these results are doubtful; see the notes after them.", "values": {"formation_energy_eV_per_atom": -1.936, "energy_above_hull_meV_per_atom": 12, "cohesive_energy_eV_per_atom": 4.87, "band_gap_eV": 0.37, "density_g_per_cm3": 5.12, "volume_Å3_per_atom": 27.47, "magnetic_order": "ferromagnetic", "kind_of_order_is_decided_in_this_method": false, "net_moment_μB_per_formula_unit": 12.0, "formation_energy_with_spin_orbit_eV_per_atom": -1.9, "band_gap_with_spin_orbit_eV": 0.15, "dimensions_of_bonding": 3, "is_polar": false, "nearest_neighbours_Å": {"Sc–S": 2.67, "Np–S": 2.8, "Rb–S": 3.29}, "neighbours": {"Rb1": "6 S at 3.41 Å [RbS₆ octahedron, angles 78 to 102°]", "Rb2": "6 S at 3.29 Å [RbS₆ octahedron, angles 73 to 107°]", "Sc": "6 S at 2.67 Å [ScS₆ octahedron, angles 87 to 93°]", "Np": "6 S (2 at 2.80 and 4 at 2.82 Å) [NpS₆ octahedron, angles 81 to 99°]", "S1": "3 Np at 2.80 Å and 3 Rb at 3.29 Å", "S2": "1 Sc at 2.67 Å, 2 Np at 2.82 Å and 3 Rb (2 at 3.29 and 1 at 3.41 Å)"}, "lowest_mixture_of_other_formulas": [{"formula": "RbNpS2", "space_group": "R-3m", "share_of_atoms": 0.75, "formation_energy_eV_per_atom": -1.922, "structure_is_from": "Alexandria"}, {"formula": "RbScS2", "space_group": "R-3m", "share_of_atoms": 0.25, "formation_energy_eV_per_atom": -2.024}], "energy_above_that_mixture_meV_per_atom": 12}, "structure": {"cell": {"a": 8.183, "c": 22.739}, "sites": [["Rb", "3a", 0, 0, 0], ["Rb", "9e", 0.5, 0, 0], ["Sc", "3b", 0, 0, 0.5], ["Np", "9d", 0.5, 0, 0.5], ["S", "6c", 0, 0, 0.2328], ["S", "18h", 0.1583, 0.8417, 0.5637]], "relaxed_in": "r²SCAN+rVV10", "before_relaxation": {"source": "a calculated one from the Alexandria database", "space_group": "R-3m", "cell": {"a": 8.126, "c": 22.977}, "sites": [["Rb", "3a", 0, 0, 0], ["Rb", "9e", 0.5, 0, 0], ["Sc", "3b", 0, 0, 0.5], ["Np", "9d", 0.5, 0, 0.5], ["S", "6c", 0, 0, 0.2302], ["S", "18h", 0.1611, 0.8389, 0.5627]]}}, "notes_on_the_results": {"notes": ["Through its 6 S, Sc shares edges with 6 Np. Through its 6 S, Np shares edges with 2 Sc and 4 Np. That count leaves out Rb.", "The magnetic order is undecided, since the lowest states are too close to rank with confidence.", "The gap depends on the order: in r²SCAN+rVV10 and on the same k-points, another state, with opposed spins and no net moment, has a gap that is 0.12 eV wider.", "Whether the band gap is direct is left open, since the calculated cell is nearly 4 copies of a smaller one, whose bands it folds together. r²SCAN puts the filled 5f levels of neptunium too high and the empty ones too low, so the real gap may be much wider than r²SCAN's.", "A run with spin–orbit coupling can settle in several states, so it was started both afresh and from the saved density of a run without the coupling. The start from the density gives the values with the coupling, since it ended 18 meV per Np atom below the fresh start, which had a gap of 0.06 eV. These starts can't rule out a still lower state. Each run that read the density was on the DFT code, and its time includes a repeat of the run that saved it."]}, "run_times": {"relaxation_and_ground_state": ["The learned potential PET-OMat, first guess at the structure, which DFT may not use (16 atoms): 10 s on 4 vCPUs (Intel Xeon).", "r²SCAN+rVV10 single point, 2 runs (16 atoms, spin-polarised): 78 s (50 k-points, light settings) and 3.0 min (25 k-points) on 4 vCPUs (Intel Xeon).", "r²SCAN+rVV10 single point, 10 runs (spin-polarised): from 29 s (16 atoms, 4×4×4 k-mesh, light settings) to 6.7 min (64 atoms, 16 k-points, light settings) on 16 vCPUs, summing to 31 min.", "r²SCAN+rVV10 relaxation (16 atoms, 4×4×4 k-mesh, spin-polarised, 5 steps): 3.1 min on 16 vCPUs (Intel Xeon).", "r²SCAN+rVV10 single point with band energies, 3 runs (16 atoms, spin-polarised): from 86 s (3×3×3 k-mesh, bands at 9 k-points) to 2.7 min (98 k-points, bands at 50 k-points) on 16 vCPUs (Intel Xeon), summing to 6.5 min.", "r²SCAN+rVV10+SOC single point with band energies, 2 runs (16 atoms, 3×3×3 k-mesh): 8.7 min (bands at 9 k-points) and 12 min (with a search for the band edges over many further k-points) on 16 vCPUs (Intel Xeon).", "r²SCAN+rVV10+SOC single point with band energies, 2 runs (16 atoms, 3×3×3 k-mesh): 15 min (bands at 9 k-points) and 47 min (with a search for the band edges over many further k-points) on 4 vCPUs (Intel Xeon).", "Together these used 21 vCPU-hours."]}}